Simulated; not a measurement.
{"material": "amorphous Zr₀.₉Al₀.₁O₁.₉₅ on monolayer WSe₂", "family": "amorphous insulators on monolayer channels", "design": {"channel": "WSe2", "host": "Zr", "guest": "Al", "share": 0.1, "nitrogen": 0}, "what": "one periodic stack of amorphous Zr₀.₉Al₀.₁O₁.₉₅ and monolayer WSe₂, with two interfaces", "formula": "Al4W12Zr36H8O82Se24", "method": "A stack is periodic, with one perfect trigonal prismatic sheet of 12 formula units between the two faces of a film of the insulator. The film was melted and quenched alone by the learned potential PET-MAD, with every mass set to 25 u, and four hydrogens on each face, which extra anions balance (two H₂O in an oxide). Restraints kept it within 21 Å, the anions apart, and each hydrogen on an anion near its face. That potential, with D3's dispersion, laid the sheet on the film and set the stack's height. Then r²SCAN+rVV10 relaxed its atoms for up to about eight steps at Γ, and r²SCAN at one other k-point lined up the sheet and the film's middle by the potentials at their atoms. The insulator's edges are medians over 6 cells of the glass alone, which PET-MAD quenched and r²SCAN relaxed. They are from PBE0 with 1/ε∞ of exact exchange, in one snapshot of PET-MAD's zero-point and 300 K vibrations. The sheet is cut from the 2H crystal, as r²SCAN+rVV10 relaxes that. Its edges are the free sheet's in HSE06, each moved as spin–orbit coupling moves r²SCAN's. The code is our DFT code, but for the crystal, the spin–orbit shifts and the glass's ε∞, which are VASP's.", "check_against_measurements": {"summary": "This method failed its check, against 20 barriers for holes by photoemission on MoS₂ and WS₂ of one or more layers. A change of insulator was 1.31 eV off (root mean square), where 0.5 was allowed and predicting no change gives 1.28. The values were 1.0 eV off, and the worst, one each of TiO₂ and ZnO, 2.5 eV. Three changes of channel on silica were 0.95 eV off, against 0.57. Six conduction edges by internal photoemission were from 0.4 eV too low to 1.4 eV too high. These figures are from before hydrogen was tethered to the anions in the melt. The channel's gap, which the barrier for electrons subtracts, is unchecked, as are the density, the permittivity and the bonds.", "properties": {}}, "caveats": ["The barriers rest on the dipoles of the film's faces, which the potential and the assumed amount of hydrogen set, and the standard errors leave that out. The potential feels no long-range field, and nothing keeps a film unpolarised. So a stack's barriers are for the film's middle, between faces whose own can differ by 2 eV. An insulator that is grown on a sheet may meet it quite differently, and its screening of the sheet's gap isn't included.", "A stack has a gap if r²SCAN gives it over 0.3 eV at its one k-point. The others are averaged in, and the mean is unsound if they are the majority.", "By our own rule, a cell is partly crystallised if its cations' strongest Bragg peak is over half a perfect crystal's. Glassy ones have 0.15 to 0.4 of it, and some lie between.", "The hybrid's gaps of these glasses can miss those of real films by about 2 eV either way. Silica's is 9.9 eV against a measured 8.9 (Afanas'ev and Stesmans, 2000).", "The quick quench leaves defects in some films, such as molecules of water, or silicon with under four anions."], "this_stack": {"electron_barrier_ev": 1.283, "hole_barrier_ev": 2.6, "r2scan_gap_at_one_k_point_ev": 2.257}, "mean_of_all_stacks": {"electron_barrier_ev": 1.138, "hole_barrier_ev": 2.744, "percent_with_a_gap": 100.0}, "partly_crystallised": false, "strongest_bragg_peak_of_the_cations": 0.222, "closest_pair_across_without_hydrogen": {"atoms": "Se–O", "angstrom": 2.92}, "hydrogens_on_no_anion": 0, "oxygens_with_two_or_more_hydrogens": 0, "quench_ps": 13.8, "structure_from_learned_potential": {"lattice_angstrom": [[11.424, 0.0, 0.0], [-5.712, 9.894, 0.0], [0.0, 0.0, 24.377]], "sites_fractional": [["W", 0.1938, 0.6886, 0.0735], ["Se", 0.8611, 0.3564, 0.0074], ["Se", 0.8597, 0.3555, 0.1429], ["W", 0.3584, 0.0212, 0.0737], ["Se", 0.025, 0.6869, 0.0058], ["Se", 0.0282, 0.6898, 0.141], ["W", 0.1922, 0.1882, 0.0738], ["Se", 0.8587, 0.8542, 0.0047], ["Se", 0.8588, 0.8556, 0.1403], ["W", 0.3591, 0.5214, 0.0741], ["Se", 0.0271, 0.1903, 0.0056], ["Se", 0.025, 0.1869, 0.1422], ["W", 0.5232, 0.8531, 0.0735], ["Se", 0.1931, 0.5209, 0.0058], ["Se", 0.1934, 0.5229, 0.1427], ["W", 0.5241, 0.3536, 0.074], ["Se", 0.1924, 0.0219, 0.0051], ["Se", 0.1914, 0.0206, 0.1419], ["W", 0.6911, 0.6876, 0.0733], ["Se", 0.359, 0.355, 0.0055], ["Se", 0.3582, 0.3543, 0.1424], ["W", 0.8606, 0.0229, 0.0727], ["Se", 0.5247, 0.6873, 0.0053], ["Se", 0.5258, 0.6885, 0.142], ["W", 0.692, 0.1898, 0.0744], ["Se", 0.3586, 0.8551, 0.005], ["Se", 0.3588, 0.855, 0.142], ["W", 0.8595, 0.5218, 0.0745], ["Se", 0.5255, 0.188, 0.0058], ["Se", 0.5245, 0.1875, 0.1424], ["W", 0.0263, 0.8553, 0.0732], ["Se", 0.6918, 0.5199, 0.0059], ["Se", 0.6907, 0.5211, 0.1415], ["W", 0.0274, 0.3556, 0.0748], ["Se", 0.6907, 0.0221, 0.0067], ["Se", 0.6925, 0.0209, 0.1412], ["O", 0.3817, 0.6878, 0.6584], ["O", 0.1271, 0.773, 0.8738], ["O", 0.812, 0.8062, 0.8093], ["O", 0.303, 0.7599, 0.2767], ["O", 0.0258, 0.0971, 0.5881], ["O", 0.3351, 0.1473, 0.5956], ["O", 0.38, 0.3415, 0.671], ["Al", 0.691, 0.3223, 0.6281], ["Zr", 0.9027, 0.0359, 0.8197], ["O", 0.0371, 0.5091, 0.8831], ["O", 0.4268, 0.5322, 0.5987], ["O", 0.0217, 0.8875, 0.555], ["O", 0.686, 0.3095, 0.3392], ["O", 0.0494, 0.3559, 0.2865], ["Zr", 0.2948, 0.9025, 0.449], ["O", 0.4754, 0.863, 0.5663], ["Zr", 0.6693, 0.044, 0.8856], ["Zr", 0.0865, 0.3059, 0.7208], ["O", 0.7525, 0.014, 0.5225], ["O", 0.2973, 0.8063, 0.7766], ["O", 0.1308, 0.4147, 0.6326], ["Zr", 0.9697, 0.974, 0.662], ["O", 0.868, 0.8895, 0.3773], ["O", 0.3985, 0.9918, 0.3763], ["Zr", 0.767, 0.6412, 0.6317], ["O", 0.3745, 0.9827, 0.6503], ["O", 0.0782, 0.5809, 0.3987], ["O", 0.938, 0.2718, 0.53], ["O", 0.7127, 0.8022, 0.4751], ["Zr", 0.8495, 0.8997, 0.5369], ["Zr", 0.4755, 0.8273, 0.8114], ["Zr", 0.2877, 0.1215, 0.6808], ["O", 0.1233, 0.6662, 0.7064], ["Zr", 0.34, 0.6509, 0.5708], ["Zr", 0.9457, 0.6302, 0.4214], ["Zr", 0.1063, 0.3148, 0.357], ["O", 0.12, 0.9262, 0.6844], ["O", 0.609, 0.0129, 0.3182], ["O", 0.6791, 0.2529, 0.692], ["Zr", 0.8998, 0.7855, 0.3124], ["O", 0.0287, 0.9703, 0.8637], ["Zr", 0.8715, 0.1707, 0.4602], ["Zr", 0.0121, 0.5172, 0.643], ["O", 0.9993, 0.0514, 0.4768], ["O", 0.7947, 0.8539, 0.6176], ["O", 0.0179, 0.2202, 0.7924], ["Zr", 0.7431, 0.3926, 0.5104], ["Zr", 0.0756, 0.7379, 0.5444], ["O", 0.1263, 0.1602, 0.6919], ["O", 0.9563, 0.4681, 0.7894], ["O", 0.0659, 0.8077, 0.4561], ["O", 0.2598, 0.2816, 0.5369], ["O", 0.7422, 0.5169, 0.4477], ["O", 0.8242, 0.6125, 0.3532], ["O", 0.1779, 0.6724, 0.5988], ["O", 0.7607, 0.6716, 0.5494], ["Zr", 0.7471, 0.9649, 0.348], ["Zr", 0.0742, 0.0074, 0.4017], ["O", 0.2575, 0.9378, 0.536], ["O", 0.3918, 0.1366, 0.7458], ["O", 0.514, 0.7034, 0.7608], ["O", 0.9419, 0.3521, 0.6983], ["O", 0.2084, 0.4913, 0.5229], ["O", 0.6068, 0.2158, 0.571], ["Zr", 0.6225, 0.4352, 0.3692], ["O", 0.2974, 0.6395, 0.8398], ["Al", 0.0018, 0.7297, 0.705], ["O", 0.4825, 0.0095, 0.4841], ["Zr", 0.4357, 0.3595, 0.5877], ["O", 0.4631, 0.6694, 0.5014], ["Zr", 0.4176, 0.5405, 0.6897], ["O", 0.8702, 0.7735, 0.6997], ["Zr", 0.5738, 0.8807, 0.4868], ["O", 0.1528, 0.1709, 0.3575], ["O", 0.2285, 0.7208, 0.4962], ["O", 0.0772, 0.8693, 0.347], ["O", 0.5177, 0.9398, 0.7284], ["Zr", 0.936, 0.7566, 0.8483], ["O", 0.5637, 0.4127, 0.5224], ["O", 0.2926, 0.5062, 0.3732], ["Zr", 0.8292, 0.4037, 0.8596], ["O", 0.9413, 0.5616, 0.5039], ["O", 0.973, 0.6877, 0.6223], ["O", 0.9007, 0.1502, 0.3727], ["Zr", 0.217, 0.5649, 0.4433], ["O", 0.5221, 0.486, 0.3162], ["Zr", 0.1766, 0.0739, 0.5293], ["O", 0.6223, 0.6309, 0.6884], ["Zr", 0.7131, 0.7986, 0.7406], ["O", 0.8616, 0.9933, 0.7235], ["O", 0.8912, 0.7053, 0.2388], ["O", 0.8447, 0.416, 0.5924], ["O", 0.5387, 0.5484, 0.4153], ["Al", 0.4699, 0.5793, 0.3558], ["Zr", 0.4298, 0.8474, 0.3373], ["Zr", 0.3312, 0.8155, 0.6925], ["O", 0.725, 0.2403, 0.9025], ["O", 0.8596, 0.5333, 0.6966], ["Zr", 0.1023, 0.3075, 0.5644], ["O", 0.5266, 0.0377, 0.8299], ["O", 0.5278, 0.8508, 0.8916], ["O", 0.0095, 0.7341, 0.7802], ["O", 0.522, 0.2684, 0.4171], ["Zr", 0.5972, 0.1592, 0.3907], ["O", 0.7532, 0.2638, 0.4559], ["O", 0.6302, 0.4372, 0.6257], ["O", 0.8216, 0.9109, 0.2768], ["O", 0.6997, 0.9602, 0.8072], ["Zr", 0.6026, 0.5985, 0.4897], ["Zr", 0.4453, 0.0264, 0.5704], ["Al", 0.8254, 0.386, 0.7355], ["O", 0.7101, 0.3052, 0.7921], ["O", 0.5532, 0.7597, 0.3442], ["O", 0.2563, 0.4635, 0.7399], ["O", 0.8591, 0.0808, 0.8906], ["Zr", 0.5548, 0.1237, 0.7558], ["O", 0.0665, 0.3488, 0.4336], ["O", 0.3711, 0.7718, 0.4154], ["O", 0.6741, 0.0075, 0.421], ["Zr", 0.1275, 0.6405, 0.8079], ["O", 0.8183, 0.5705, 0.8745], ["O", 0.2389, 0.0618, 0.4521], ["H", 0.2113, 0.6876, 0.2733], ["H", 0.7958, 0.9033, 0.2388], ["H", 0.8293, 0.6142, 0.2275], ["H", 0.9669, 0.356, 0.279], ["H", 0.0692, 0.5544, 0.9179], ["H", 0.2044, 0.8614, 0.8674], ["H", 0.0858, 0.0244, 0.8933], ["H", 0.2948, 0.5805, 0.8684]]}, "structure_after_r2scan": {"lattice_angstrom": [[11.424, 0.0, 0.0], [-5.712, 9.894, 0.0], [0.0, 0.0, 24.377]], "sites_fractional": [["W", 0.2048, 0.7061, 0.0744], ["Se", 0.8715, 0.3742, 0.0077], ["Se", 0.8703, 0.3722, 0.1441], ["W", 0.3707, 0.0384, 0.0748], ["Se", 0.0359, 0.7042, 0.0063], ["Se", 0.0403, 0.7071, 0.1428], ["W", 0.2026, 0.2057, 0.0748], ["Se", 0.8695, 0.8707, 0.0054], ["Se", 0.8705, 0.8729, 0.1421], ["W", 0.3713, 0.5387, 0.0753], ["Se", 0.0378, 0.207, 0.0056], ["Se", 0.0359, 0.2041, 0.1437], ["W", 0.5345, 0.8697, 0.0746], ["Se", 0.2044, 0.538, 0.0068], ["Se", 0.2042, 0.5393, 0.1436], ["W", 0.5355, 0.3706, 0.0752], ["Se", 0.2038, 0.0391, 0.0062], ["Se", 0.2031, 0.0383, 0.143], ["W", 0.7025, 0.7051, 0.0748], ["Se", 0.3702, 0.372, 0.0065], ["Se", 0.3692, 0.3711, 0.1439], ["W", 0.8718, 0.0396, 0.0737], ["Se", 0.5361, 0.7041, 0.006], ["Se", 0.537, 0.7057, 0.144], ["W", 0.7029, 0.2071, 0.0751], ["Se", 0.3699, 0.8721, 0.0055], ["Se", 0.3702, 0.8718, 0.1435], ["W", 0.8707, 0.5397, 0.0757], ["Se", 0.5364, 0.2056, 0.0063], ["Se", 0.5361, 0.2046, 0.144], ["W", 0.0367, 0.8715, 0.0744], ["Se", 0.7028, 0.5377, 0.0068], ["Se", 0.7015, 0.5378, 0.1433], ["W", 0.0371, 0.3715, 0.0755], ["Se", 0.7014, 0.0387, 0.0073], ["Se", 0.7037, 0.0383, 0.1424], ["O", 0.3791, 0.6857, 0.6577], ["O", 0.1248, 0.7656, 0.8733], ["O", 0.8131, 0.8023, 0.8067], ["O", 0.2923, 0.7336, 0.2792], ["O", 0.0174, 0.0968, 0.5872], ["O", 0.3335, 0.1445, 0.5953], ["O", 0.3818, 0.3387, 0.6715], ["Al", 0.6895, 0.3188, 0.6277], ["Zr", 0.9055, 0.0303, 0.8184], ["O", 0.041, 0.5052, 0.8823], ["O", 0.422, 0.5275, 0.5992], ["O", 0.0199, 0.8904, 0.5623], ["O", 0.6699, 0.2982, 0.3387], ["O", 0.0544, 0.3577, 0.2851], ["Zr", 0.2885, 0.8982, 0.4502], ["O", 0.4689, 0.8578, 0.5641], ["Zr", 0.6744, 0.0403, 0.8852], ["Zr", 0.0837, 0.2982, 0.7195], ["O", 0.7466, 0.0106, 0.5213], ["O", 0.2985, 0.8007, 0.7766], ["O", 0.1289, 0.4122, 0.6301], ["Zr", 0.973, 0.9697, 0.6594], ["O", 0.8583, 0.888, 0.3764], ["O", 0.3859, 0.9817, 0.3761], ["Zr", 0.7648, 0.636, 0.6312], ["O", 0.3791, 0.9829, 0.6501], ["O", 0.0706, 0.5839, 0.3988], ["O", 0.9307, 0.2699, 0.5282], ["O", 0.7098, 0.8, 0.4748], ["Zr", 0.8443, 0.8986, 0.5383], ["Zr", 0.4774, 0.8225, 0.8119], ["Zr", 0.2904, 0.1185, 0.6811], ["O", 0.1246, 0.6637, 0.7047], ["Zr", 0.3366, 0.6455, 0.5706], ["Zr", 0.9396, 0.6371, 0.4189], ["Zr", 0.0982, 0.3064, 0.3563], ["O", 0.1224, 0.9218, 0.6849], ["O", 0.5959, 0.0039, 0.3173], ["O", 0.678, 0.2496, 0.6917], ["Zr", 0.8831, 0.7759, 0.3127], ["O", 0.0314, 0.9644, 0.8611], ["Zr", 0.8611, 0.1683, 0.4589], ["Zr", 0.0111, 0.5137, 0.6427], ["O", 0.9943, 0.0444, 0.4779], ["O", 0.7894, 0.8519, 0.6186], ["O", 0.0212, 0.2155, 0.7914], ["Zr", 0.7415, 0.3922, 0.5101], ["Zr", 0.0675, 0.7344, 0.5447], ["O", 0.1284, 0.1551, 0.6898], ["O", 0.9583, 0.4628, 0.7889], ["O", 0.052, 0.8083, 0.4612], ["O", 0.255, 0.2771, 0.5373], ["O", 0.7363, 0.5152, 0.4465], ["O", 0.8075, 0.6027, 0.3512], ["O", 0.1718, 0.6647, 0.5961], ["O", 0.7626, 0.6723, 0.549], ["Zr", 0.7392, 0.9643, 0.3456], ["Zr", 0.0621, 0.9948, 0.4048], ["O", 0.2525, 0.934, 0.5367], ["O", 0.3927, 0.1301, 0.7465], ["O", 0.5139, 0.6993, 0.7594], ["O", 0.9403, 0.3459, 0.6971], ["O", 0.204, 0.4885, 0.521], ["O", 0.6045, 0.2137, 0.5701], ["Zr", 0.6105, 0.4269, 0.3687], ["O", 0.3013, 0.6368, 0.8409], ["Al", 0.0027, 0.7267, 0.7046], ["O", 0.4772, 0.0076, 0.4828], ["Zr", 0.4325, 0.3566, 0.5879], ["O", 0.4617, 0.6647, 0.5022], ["Zr", 0.4165, 0.5398, 0.69], ["O", 0.8711, 0.7701, 0.6982], ["Zr", 0.5673, 0.8736, 0.4854], ["O", 0.1369, 0.1564, 0.3588], ["O", 0.2178, 0.7172, 0.4945], ["O", 0.0515, 0.8379, 0.3554], ["O", 0.5191, 0.935, 0.7281], ["Zr", 0.9345, 0.7509, 0.8467], ["O", 0.5626, 0.4127, 0.523], ["O", 0.2834, 0.5011, 0.3736], ["Zr", 0.8326, 0.399, 0.8601], ["O", 0.9359, 0.5606, 0.5019], ["O", 0.9709, 0.6836, 0.6225], ["O", 0.8904, 0.1497, 0.3708], ["Zr", 0.2062, 0.5607, 0.4425], ["O", 0.5087, 0.4765, 0.3162], ["Zr", 0.1718, 0.0705, 0.53], ["O", 0.6217, 0.6288, 0.6867], ["Zr", 0.7142, 0.7982, 0.7376], ["O", 0.8663, 0.992, 0.7216], ["O", 0.8866, 0.7047, 0.2388], ["O", 0.8428, 0.415, 0.5917], ["O", 0.5304, 0.5427, 0.4151], ["Al", 0.4601, 0.573, 0.356], ["Zr", 0.4197, 0.8364, 0.3379], ["Zr", 0.3318, 0.8144, 0.6927], ["O", 0.729, 0.2358, 0.9031], ["O", 0.8596, 0.5285, 0.6969], ["Zr", 0.0959, 0.3042, 0.5623], ["O", 0.5289, 0.0318, 0.8299], ["O", 0.5329, 0.8475, 0.8917], ["O", 0.0102, 0.7274, 0.7792], ["O", 0.5104, 0.262, 0.4179], ["Zr", 0.5831, 0.151, 0.3914], ["O", 0.7445, 0.26, 0.4548], ["O", 0.628, 0.4331, 0.6256], ["O", 0.8074, 0.9005, 0.2756], ["O", 0.7021, 0.9571, 0.8057], ["Zr", 0.6024, 0.5965, 0.4884], ["Zr", 0.4427, 0.0241, 0.5696], ["Al", 0.8263, 0.3811, 0.7354], ["O", 0.7148, 0.2968, 0.7925], ["O", 0.5462, 0.7536, 0.3447], ["O", 0.2514, 0.4593, 0.7378], ["O", 0.8633, 0.0756, 0.8894], ["Zr", 0.5569, 0.119, 0.7558], ["O", 0.0575, 0.3445, 0.4323], ["O", 0.3712, 0.7684, 0.4177], ["O", 0.6665, 0.0033, 0.4199], ["Zr", 0.1294, 0.6349, 0.808], ["O", 0.8201, 0.5646, 0.8731], ["O", 0.2329, 0.0565, 0.4524], ["H", 0.2128, 0.6457, 0.2761], ["H", 0.7809, 0.8863, 0.2375], ["H", 0.8743, 0.6162, 0.2326], ["H", 0.9782, 0.3634, 0.2719], ["H", 0.0737, 0.552, 0.9167], ["H", 0.2025, 0.8549, 0.8693], ["H", 0.0893, 0.0195, 0.8904], ["H", 0.3011, 0.5866, 0.8726]]}, "definitions": "The barrier for holes is the channel's valence edge less the insulator's, and that for electrons is the insulator's conduction edge less the channel's. By our own rule, the glass's valence edge passes over one filled level for every 20 anions, which in oxides usually puts it 0.2 to 0.7 eV under the highest, and with nitrogen can put it further. Its conduction edge passes over up to as many empty levels that are spread over fewer than ten atoms.", "run_times": ["r²SCAN and HSE06 on the channel in our DFT code, 2 runs (3 to 12 atoms): 24 to 45 s each on 16 vCPUs (AMD EPYC, Intel Xeon).", "melt, quench and vibrations of the glass with PET-MAD, 6 runs (103 atoms): 2,084 to 2,220 s each on 4 vCPUs (AMD EPYC).", "r²SCAN relaxation of the glass in our DFT code, 6 runs (103 atoms): 127 to 911 s each on 16 vCPUs (AMD EPYC, Intel Xeon).", "levels of the glass in our DFT code, once with HSE06 and twice with dielectric-dependent PBE0, 6 runs (103 atoms): 203 to 425 s each on 16 vCPUs (AMD EPYC, Intel Xeon).", "melt and quench of the film with PET-MAD, 16 runs (130 atoms): 946 to 2,653 s each on 4 vCPUs (AMD EPYC, Intel Xeon).", "relaxation of the sheet on the film with PET-MAD and D3, 16 runs (166 atoms): 270 to 628 s each on 4 vCPUs (AMD EPYC, Intel Xeon).", "r²SCAN+rVV10 relaxation of the stack in our DFT code, 16 runs (166 atoms): 73 to 210 s each on 16 vCPUs (AMD EPYC, Intel Xeon)."]}